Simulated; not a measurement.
{"formula": "MgCoSi", "space_group": "Pnma", "property": "electric field gradients and quadrupole couplings", "method": {"name": "r²SCAN", "program": "dft", "known_error": "In our tests on 74 crystals, 83 quadrupole couplings of various elements lay typically 10% from the measured ones, and within 25% four times in five, though small ones can be far off."}, "notes": ["The gradients are for atoms at rest. Vzz is the tensor's principal value of largest size. A coupling is the size of eQVzz/h, for the isotope's tabulated quadrupole moment Q (Stone, IAEA, INDC(NDS)-0833, 2021).", "The remaining notes are on the crystal's structure and ground state.", "r²SCAN puts the magnetic metals Cr, Fe and Co too low in energy beside many of their compounds, so one that has been made can seem unstable, most of all where that element is among its competing phases."], "caution": "Some of these results are doubtful; see the notes after them.", "structure": {"cell": {"a": 6.421, "b": 3.882, "c": 6.594}, "sites": [["Mg", "4c", 0.0042, 0.25, 0.1787], ["Co", "4c", 0.354, 0.25, 0.9476], ["Si", "4c", 0.2016, 0.25, 0.6222]], "relaxed_in": "r²SCAN", "starting_structure": "a calculated one from the Alexandria database"}, "values": {"sites": {"Mg": {"Vzz_1e21_V_per_m2": -1.15, "asymmetry": 0.33, "isotope": "25Mg", "quadrupole_coupling_size_MHz": 5.54, "highest_NQR_line_MHz": 1.63}, "Co": {"Vzz_1e21_V_per_m2": -2.05, "asymmetry": 0.86, "Vzz_axis": "along c", "isotope": "59Co", "quadrupole_coupling_size_MHz": 20.8, "highest_NQR_line_MHz": 4.1}, "Si": {"Vzz_1e21_V_per_m2": 3.24, "asymmetry": 0.06}}}, "ground_state": {"method": "r²SCAN", "program": "dft", "energy_above_hull_meV_per_atom": 11, "magnetic_order": "none"}, "notes_on_the_results": {"notes": ["By Löwdin's projections, Co's d orbitals hold 8.14 electrons, and dxy + dx²−y² − (dxz + dyz)/2 − dz² is −0.11, with z along the axis of Vzz. These counts move charge from anions to cations, so they compare only between sites with like neighbours, and to about 0.03 electron. A positive imbalance makes Vzz more positive, but uneven p orbitals, which aren't counted, often outweigh it.", "At Mg and Si, a coarser mesh of k-points may change the gradient by up to a quarter, or by 0.04 × 10²¹ V/m² where it is small.", "Where the asymmetry is near 1, Vzz's sign and axis say little.", "The remaining notes are on the crystal's structure and ground state.", "Another structure of this formula, one built by analogy with a form of MgCoGe, in space group P4/nmm, lies 10 meV per atom below the crystal."]}, "run_times": {"this_property": ["r²SCAN single point with electric field gradients (12 atoms, 1,152 k-points): 17 s on 16 vCPUs (AMD EPYC).", "r²SCAN single point with electric field gradients (12 atoms, 540 k-points): 25 s on 4 vCPUs (AMD EPYC).", "r²SCAN single point (12 atoms, 540 k-points): 36 s on 4 vCPUs (AMD EPYC).", "Together these used 8.6 vCPU-minutes."]}}